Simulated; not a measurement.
{"formula": "C24H44Cu2O10", "space_group": "P-1", "property": "Bader charges", "method": {"name": "r²SCAN+rVV10, with Bader's analysis of the density", "program": "our DFT code", "known_error": "In our tests on over 100 crystals, our DFT code's and VASP's mean charges of an element differed by 0.01 e in the median, and by about 0.3 e at most, in perchlorates, where our DFT code's match a calculation with all the electrons."}, "notes": ["Sites are numbered by element in the order of the structure's list, and are given only where an element's atoms differ by 0.05 e or more.", "A Bader charge is not an oxidation state: in a salt it's usually smaller, and in an alloy it also counts how the atoms share the space.", "Our own script averages the atoms' charges, and gives any maximum of the density on a bond between two like atoms of a non-metal or metalloid to those atoms.", "The remaining notes are on the crystal's structure and ground state.", "r²SCAN binds monovalent Cu in oxides too weakly against divalent Cu and the metal, by about 0.1 eV for each Cu atom in our test against measurement. So it makes Cu₂O unstable against CuO and Cu, though the real one is stable.", "Without a U, the gap in r²SCAN+rVV10 of a compound with moments on an open d shell can be several times too narrow.", "r²SCAN+rVV10 can choose the wrong magnetic order, or give one to a crystal that really has none."], "caution": "The crystal's structure or ground state is in some doubt; see the notes after the results.", "structure": {"cell": {"a": 8.854, "b": 9.036, "c": 10.226, "alpha": 87.71, "beta": 68.45, "gamma": 72.55}, "sites": [["Cu", "2i", 0.1215, 0.034, 0.0086], ["H", "2i", 0.0036, 0.4467, 0.5888], ["H", "2i", -0.0293, 0.4938, 0.1299], ["H", "2i", 0.0021, 0.2512, 0.6017], ["H", "2i", 0.0898, 0.9085, 0.5345], ["H", "2i", 0.146, 0.3127, 0.6536], ["H", "2i", 0.1195, 0.3678, 0.1932], ["H", "2i", 0.146, 0.6397, 0.6183], ["H", "2i", 0.1901, 0.4356, 0.0244], ["H", "2i", 0.3119, 0.6608, 0.2525], ["H", "2i", 0.235, 1.0153, 0.5124], ["H", "2i", 0.3139, 0.4642, 0.2643], ["H", "2i", 0.2943, 0.8486, 0.3976], ["H", "2i", 0.2752, 0.0607, 0.2283], ["H", "2i", 0.3237, 0.5571, 0.6669], ["H", "2i", 0.3546, 0.578, 0.4869], ["H", "2i", 0.3939, 0.5357, 0.0975], ["H", "2i", 0.4264, 0.126, 0.8113], ["H", "2i", 0.4427, 0.1481, 0.1572], ["H", "2i", 0.4444, 0.2638, 0.5436], ["H", "2i", 0.4609, 0.2915, 0.3672], ["H", "2i", 0.4968, 0.8985, 0.5766], ["H", "2i", 0.4674, 0.8124, 0.0913], ["C", "2i", 0.0176, 0.3471, 0.6521], ["C", "2i", 0.0821, 0.7505, 0.1156], ["C", "2i", 0.1174, 0.6072, 0.1979], ["C", "2i", 0.0977, 0.4687, 0.1324], ["C", "2i", 0.1878, 0.8681, 0.7555], ["C", "2i", 0.2239, 0.8987, 0.5065], ["C", "2i", 0.2952, 0.5653, 0.2031], ["C", "2i", 0.2787, 0.6323, 0.5938], ["C", "2i", 0.2965, 0.7943, 0.6049], ["C", "2i", 0.3895, 0.0599, 0.1377], ["C", "2i", 0.4776, 0.0985, 0.8946], ["C", "2i", 0.4831, 0.7841, 0.5657], ["O", "2i", 0.0345, 0.8679, 0.8034], ["O", "2i", 0.0452, 0.2235, 0.92], ["O", "2i", 0.1774, 0.8361, 0.094], ["O", "2i", 0.2568, 0.926, 0.8198], ["O", "2i", 0.3359, 0.0997, 0.0213]], "relaxed_in": "r²SCAN+rVV10", "starting_structure": "a measured one from the Crystallography Open Database"}, "values": {"mean_charges_e": {"Cu": 1.2, "H": 0.02, "C": 0.37, "O": -1.2}, "charges_of_unlike_sites_e": {"H1": 0.0, "H2": 0.03, "H3": 0.01, "H4": 0.02, "H5": 0.02, "H6": 0.01, "H7": 0.03, "H8": 0.01, "H9": 0.01, "H10": 0.01, "H11": -0.01, "H12": 0.0, "H13": 0.06, "H14": 0.0, "H15": 0.01, "H16": 0.0, "H17": 0.06, "H18": 0.05, "H19": 0.0, "H20": 0.0, "H21": 0.01, "H22": 0.05, "C1": -0.02, "C2": 1.67, "C3": 0.08, "C4": 0.0, "C5": 1.68, "C6": -0.02, "C7": 0.0, "C8": -0.01, "C9": 0.09, "C10": 0.47, "C11": 0.47, "C12": -0.01, "O1": -1.22, "O2": -1.21, "O3": -1.22, "O4": -1.22, "O5": -1.12}, "mean_basin_volumes_Å3": {"Cu": 9.1, "H": 7.2, "C": 8.0, "O": 14.6}}, "ground_state": {"method": "r²SCAN+rVV10", "program": "our DFT code", "energy_above_hull_meV_per_atom": 121, "magnetic_order": "antiferromagnetic"}, "notes_on_the_results": {"notes": ["The basins leave out 7% of the cell, where the density is under 0.001 electrons per bohr³.", "The remaining notes are on the crystal's structure and ground state.", "The crystal's relaxation moved far from the starting structure.", "Its volume ends 10% smaller and its cell's b ends 6% shorter than in the measured structure from which it began. The calculation leaves out thermal and zero-point expansion."]}, "run_times": {"this_property": ["Our DFT code, r²SCAN+rVV10 single point with Bader charges (80 atoms, 72 k-points, spin-polarised): 3.8 min on 16 vCPUs (AMD EPYC)."]}}